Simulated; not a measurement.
{"formula": "Rb2ZnBr4", "space_group": "P2_1/c", "property": "infrared spectrum", "method": {"name": "r²SCAN+rVV10, from the harmonic vibrations at Γ and the Born charges, with the response to a field in r²SCAN", "program": "dft", "known_error": "In our tests of r²SCAN on 200 measured infrared and Raman lines of 41 crystals, half of the frequencies were within 1.6% and nine in ten within 7%, soft ones worst, but no intensity was compared with a measurement."}, "notes": ["By symmetry, the optical modes are 21Ag + 21Bg, seen in Raman spectra alone; and 20Au + 19Bu, seen in infrared spectra alone.", "Only a few kinds of bond are examined in naming a mode's motion, so it may also stretch others.", "The lines are at their harmonic, transverse frequencies. Stability away from Γ wasn't calculated. Intensities are areas, averaged over directions and for a mole of the formula as it's written. A relative one has the largest as 100, and is null where symmetry forbids the line. Brackets give the direction of the field that is absorbed. Only the main shares of the kinetic energy are given.", "The remaining notes are on the crystal's structure and ground state.", "The gap of a halide in r²SCAN+rVV10 is typically 25 to 35% too narrow, by our tests."], "caution": "Some of these results are doubtful; see the notes after them.", "structure": {"cell": {"a": 7.487, "b": 9.576, "c": 15.439, "beta": 120.88}, "sites": [["Rb", "4e", 0.1035, 0.0104, 0.3253], ["Rb", "4e", 0.3409, 0.1186, 0.1065], ["Zn", "4e", 0.3272, 0.7246, 0.0777], ["Br", "4e", 0.1012, 0.6875, 0.6332], ["Br", "4e", 0.2169, 0.6691, 0.4165], ["Br", "4e", 0.344, 0.0241, 0.5813], ["Br", "4e", 0.3304, 0.1897, 0.8041]], "relaxed_in": "r²SCAN+rVV10", "starting_structure": "a calculated one from the Materials Project"}, "values": {"infrared_active_lines": 39, "strongest_line_cm-1": 211, "its_intensity_km_per_mol": 81.9, "total_intensity_km_per_mol": 444, "highest_polar_longitudinal_frequency_cm-1": 243, "lines": [{"frequency_cm-1": 12, "symmetry": "Bg", "relative_intensity": null, "raman_active": true, "kinetic_energy": "Br 63%, Rb 32%"}, {"frequency_cm-1": 19, "symmetry": "Au (∥ b)", "relative_intensity": 0, "raman_active": false, "kinetic_energy": "Br 52%, Rb 45%"}, {"frequency_cm-1": 21, "symmetry": "Bu (⊥ b)", "relative_intensity": 2, "raman_active": false, "kinetic_energy": "Br 62%, Rb 28%"}, {"frequency_cm-1": 24, "symmetry": "Ag", "relative_intensity": null, "raman_active": true, "kinetic_energy": "Br 66%, Rb 29%"}, {"frequency_cm-1": 27, "symmetry": "Au (∥ b)", "relative_intensity": 0, "raman_active": false, "kinetic_energy": "Br 86%"}, {"frequency_cm-1": 33, "symmetry": "Bg", "relative_intensity": null, "raman_active": true, "kinetic_energy": "Br 47%, Rb 46%"}, {"frequency_cm-1": 34, "symmetry": "Ag", "relative_intensity": null, "raman_active": true, "kinetic_energy": "Br 66%, Rb 29%"}, {"frequency_cm-1": 36, "symmetry": "Au (∥ b)", "relative_intensity": 0, "raman_active": false, "kinetic_energy": "Rb 51%, Br 48%"}, {"frequency_cm-1": 36, "symmetry": "Bu (⊥ b)", "relative_intensity": 7, "raman_active": false, "kinetic_energy": "Br 77%, Rb 23%", "motion": "turns ZnBr₄ groups"}, {"frequency_cm-1": 37, "symmetry": "Ag", "relative_intensity": null, "raman_active": true, "kinetic_energy": "Br 65%, Rb 22%", "motion": "shifts ZnBr₄ groups"}, {"frequency_cm-1": 38, "symmetry": "Ag", "relative_intensity": null, "raman_active": true, "kinetic_energy": "Br 73%, Rb 24%"}, {"frequency_cm-1": 41, "symmetry": "Bg", "relative_intensity": null, "raman_active": true, "kinetic_energy": "Br 59%, Rb 28%"}, {"frequency_cm-1": 42, "symmetry": "Bu (⊥ b)", "relative_intensity": 7, "raman_active": false, "kinetic_energy": "Br 65%, Rb 30%"}, {"frequency_cm-1": 43, "symmetry": "Ag", "relative_intensity": null, "raman_active": true, "kinetic_energy": "Br 64%, Rb 26%"}, {"frequency_cm-1": 45, "symmetry": "Au (∥ b)", "relative_intensity": 0, "raman_active": false, "kinetic_energy": "Br 72%, Rb 21%"}, {"frequency_cm-1": 45, "symmetry": "Bg", "relative_intensity": null, "raman_active": true, "kinetic_energy": "Br 52%, Rb 29%, Zn 19%", "motion": "shifts ZnBr₄ groups"}, {"frequency_cm-1": 46, "symmetry": "Ag", "relative_intensity": null, "raman_active": true, "kinetic_energy": "Rb 50%, Br 42%"}, {"frequency_cm-1": 47, "symmetry": "Bg", "relative_intensity": null, "raman_active": true, "kinetic_energy": "Rb 48%, Br 41%"}, {"frequency_cm-1": 47, "symmetry": "Au (∥ b)", "relative_intensity": 0, "raman_active": false, "kinetic_energy": "Rb 68%, Br 31%"}, {"frequency_cm-1": 48, "symmetry": "Bu (⊥ b)", "relative_intensity": 5, "raman_active": false, "kinetic_energy": "Br 67%, Rb 33%"}, {"frequency_cm-1": 50, "symmetry": "Bg", "relative_intensity": null, "raman_active": true, "kinetic_energy": "Br 94%", "motion": "turns ZnBr₄ groups"}, {"frequency_cm-1": 51, "symmetry": "Ag", "relative_intensity": null, "raman_active": true, "kinetic_energy": "Br 56%, Rb 39%"}, {"frequency_cm-1": 51, "symmetry": "Au (∥ b)", "relative_intensity": 0, "raman_active": false, "kinetic_energy": "Br 55%, Rb 38%"}, {"frequency_cm-1": 55, "symmetry": "Ag", "relative_intensity": null, "raman_active": true, "kinetic_energy": "Rb 59%, Br 35%"}, {"frequency_cm-1": 56, "symmetry": "Bu (⊥ b)", "relative_intensity": 3, "raman_active": false, "kinetic_energy": "Rb 72%, Br 24%"}, {"frequency_cm-1": 56, "symmetry": "Bg", "relative_intensity": null, "raman_active": true, "kinetic_energy": "Br 61%, Rb 31%"}, {"frequency_cm-1": 57, "symmetry": "Ag", "relative_intensity": null, "raman_active": true, "kinetic_energy": "Rb 61%, Br 36%"}, {"frequency_cm-1": 59, "symmetry": "Bu (⊥ b)", "relative_intensity": 14, "raman_active": false, "kinetic_energy": "Br 62%, Rb 35%"}, {"frequency_cm-1": 60, "symmetry": "Bg", "relative_intensity": null, "raman_active": true, "kinetic_energy": "Br 58%, Rb 40%"}, {"frequency_cm-1": 61, "symmetry": "Au (∥ b)", "relative_intensity": 0, "raman_active": false, "kinetic_energy": "Br 48%, Rb 37%"}, {"frequency_cm-1": 63, "symmetry": "Ag", "relative_intensity": null, "raman_active": true, "kinetic_energy": "Br 49%, Rb 47%"}, {"frequency_cm-1": 64, "symmetry": "Bu (⊥ b)", "relative_intensity": 35, "raman_active": false, "kinetic_energy": "Br 48%, Rb 47%"}, {"frequency_cm-1": 64, "symmetry": "Au (∥ b)", "relative_intensity": 0, "raman_active": false, "kinetic_energy": "Br 57%, Rb 38%"}, {"frequency_cm-1": 66, "symmetry": "Bg", "relative_intensity": null, "raman_active": true, "kinetic_energy": "Br 53%, Rb 46%"}, {"frequency_cm-1": 66, "symmetry": "Au (∥ b)", "relative_intensity": 8, "raman_active": false, "kinetic_energy": "Br 59%, Rb 37%"}, {"frequency_cm-1": 68, "symmetry": "Bg", "relative_intensity": null, "raman_active": true, "kinetic_energy": "Rb 56%, Br 41%"}, {"frequency_cm-1": 69, "symmetry": "Bu (⊥ b)", "relative_intensity": 7, "raman_active": false, "kinetic_energy": "Br 54%, Rb 43%"}, {"frequency_cm-1": 72, "symmetry": "Au (∥ b)", "relative_intensity": 3, "raman_active": false, "kinetic_energy": "Br 52%, Rb 43%"}, {"frequency_cm-1": 75, "symmetry": "Ag", "relative_intensity": null, "raman_active": true, "kinetic_energy": "Rb 59%, Br 35%"}, {"frequency_cm-1": 76, "symmetry": "Bg", "relative_intensity": null, "raman_active": true, "kinetic_energy": "Rb 56%, Br 43%"}, {"frequency_cm-1": 77, "symmetry": "Bu (⊥ b)", "relative_intensity": 16, "raman_active": false, "kinetic_energy": "Br 75%, Rb 24%"}, {"frequency_cm-1": 77, "symmetry": "Au (∥ b)", "relative_intensity": 7, "raman_active": false, "kinetic_energy": "Br 62%, Rb 33%"}, {"frequency_cm-1": 79, "symmetry": "Bu (⊥ b)", "relative_intensity": 7, "raman_active": false, "kinetic_energy": "Rb 50%, Br 43%"}, {"frequency_cm-1": 81, "symmetry": "Au (∥ b)", "relative_intensity": 8, "raman_active": false, "kinetic_energy": "Br 61%, Rb 31%", "motion": "bends ZnBr₄ groups"}, {"frequency_cm-1": 82, "symmetry": "Bg", "relative_intensity": null, "raman_active": true, "kinetic_energy": "Br 76%, Rb 24%", "motion": "bends ZnBr₄ groups"}, {"frequency_cm-1": 83, "symmetry": "Ag", "relative_intensity": null, "raman_active": true, "kinetic_energy": "Br 73%, Rb 24%", "motion": "bends ZnBr₄ groups"}, {"frequency_cm-1": 83, "symmetry": "Bg", "relative_intensity": null, "raman_active": true, "kinetic_energy": "Rb 48%, Br 44%"}, {"frequency_cm-1": 84, "symmetry": "Bu (⊥ b)", "relative_intensity": 15, "raman_active": false, "kinetic_energy": "Rb 52%, Br 41%"}, {"frequency_cm-1": 85, "symmetry": "Ag", "relative_intensity": null, "raman_active": true, "kinetic_energy": "Br 65%, Rb 29%", "motion": "bends ZnBr₄ groups"}, {"frequency_cm-1": 86, "symmetry": "Au (∥ b)", "relative_intensity": 22, "raman_active": false, "kinetic_energy": "Rb 45%, Br 38%, Zn 16%"}, {"frequency_cm-1": 88, "symmetry": "Bu (⊥ b)", "relative_intensity": 7, "raman_active": false, "kinetic_energy": "Br 71%, Zn 18%", "motion": "bends ZnBr₄ groups"}, {"frequency_cm-1": 89, "symmetry": "Bg", "relative_intensity": null, "raman_active": true, "kinetic_energy": "Br 63%, Rb 23%", "motion": "bends ZnBr₄ groups"}, {"frequency_cm-1": 90, "symmetry": "Ag", "relative_intensity": null, "raman_active": true, "kinetic_energy": "Br 64%, Rb 27%", "motion": "bends ZnBr₄ groups"}, {"frequency_cm-1": 92, "symmetry": "Au (∥ b)", "relative_intensity": 5, "raman_active": false, "kinetic_energy": "Br 69%, Rb 17%", "motion": "bends ZnBr₄ groups"}, {"frequency_cm-1": 92, "symmetry": "Bu (⊥ b)", "relative_intensity": 3, "raman_active": false, "kinetic_energy": "Br 50%, Rb 36%"}, {"frequency_cm-1": 94, "symmetry": "Ag", "relative_intensity": null, "raman_active": true, "kinetic_energy": "Rb 44%, Br 43%"}, {"frequency_cm-1": 95, "symmetry": "Bu (⊥ b)", "relative_intensity": 20, "raman_active": false, "kinetic_energy": "Br 67%, Zn 17%, Rb 16%", "motion": "bends ZnBr₄ groups"}, {"frequency_cm-1": 95, "symmetry": "Ag", "relative_intensity": null, "raman_active": true, "kinetic_energy": "Br 69%, Rb 18%", "motion": "bends ZnBr₄ groups"}, {"frequency_cm-1": 96, "symmetry": "Bg", "relative_intensity": null, "raman_active": true, "kinetic_energy": "Br 71%, Zn 17%", "motion": "bends ZnBr₄ groups"}, {"frequency_cm-1": 98, "symmetry": "Bg", "relative_intensity": null, "raman_active": true, "kinetic_energy": "Br 51%, Rb 45%"}, {"frequency_cm-1": 101, "symmetry": "Au (∥ b)", "relative_intensity": 29, "raman_active": false, "kinetic_energy": "Br 62%, Rb 30%", "motion": "bends ZnBr₄ groups"}, {"frequency_cm-1": 102, "symmetry": "Ag", "relative_intensity": null, "raman_active": true, "kinetic_energy": "Br 75%", "motion": "bends ZnBr₄ groups"}, {"frequency_cm-1": 104, "symmetry": "Bg", "relative_intensity": null, "raman_active": true, "kinetic_energy": "Br 60%, Rb 29%", "motion": "bends ZnBr₄ groups"}, {"frequency_cm-1": 105, "symmetry": "Au (∥ b)", "relative_intensity": 2, "raman_active": false, "kinetic_energy": "Br 64%, Rb 26%", "motion": "bends ZnBr₄ groups"}, {"frequency_cm-1": 106, "symmetry": "Bu (⊥ b)", "relative_intensity": 0, "raman_active": false, "kinetic_energy": "Br 54%, Rb 37%", "motion": "bends ZnBr₄ groups"}, {"frequency_cm-1": 181, "symmetry": "Au (∥ b)", "relative_intensity": 0, "raman_active": false, "kinetic_energy": "Br 99%", "motion": "stretches Zn–Br symmetrically"}, {"frequency_cm-1": 182, "symmetry": "Bu (⊥ b)", "relative_intensity": 2, "raman_active": false, "kinetic_energy": "Br 98%", "motion": "stretches Zn–Br symmetrically"}, {"frequency_cm-1": 182, "symmetry": "Bg", "relative_intensity": null, "raman_active": true, "kinetic_energy": "Br 98%", "motion": "stretches Zn–Br symmetrically"}, {"frequency_cm-1": 182, "symmetry": "Ag", "relative_intensity": null, "raman_active": true, "kinetic_energy": "Br 97%", "motion": "stretches Zn–Br symmetrically"}, {"frequency_cm-1": 208, "symmetry": "Ag", "relative_intensity": null, "raman_active": true, "kinetic_energy": "Zn 56%, Br 44%", "motion": "stretches Zn–Br antisymmetrically"}, {"frequency_cm-1": 210, "symmetry": "Bg", "relative_intensity": null, "raman_active": true, "kinetic_energy": "Zn 56%, Br 44%", "motion": "stretches Zn–Br antisymmetrically"}, {"frequency_cm-1": 210, "symmetry": "Au (∥ b)", "relative_intensity": 8, "raman_active": false, "kinetic_energy": "Zn 56%, Br 44%", "motion": "stretches Zn–Br antisymmetrically"}, {"frequency_cm-1": 211, "symmetry": "Bu (⊥ b)", "relative_intensity": 100, "raman_active": false, "kinetic_energy": "Zn 56%, Br 44%", "motion": "stretches Zn–Br antisymmetrically"}, {"frequency_cm-1": 212, "symmetry": "Ag", "relative_intensity": null, "raman_active": true, "kinetic_energy": "Zn 55%, Br 45%", "motion": "stretches Zn–Br antisymmetrically"}, {"frequency_cm-1": 215, "symmetry": "Bu (⊥ b)", "relative_intensity": 97, "raman_active": false, "kinetic_energy": "Zn 55%, Br 45%", "motion": "stretches Zn–Br antisymmetrically"}, {"frequency_cm-1": 217, "symmetry": "Bg", "relative_intensity": null, "raman_active": true, "kinetic_energy": "Zn 56%, Br 44%", "motion": "stretches Zn–Br antisymmetrically"}, {"frequency_cm-1": 225, "symmetry": "Au (∥ b)", "relative_intensity": 49, "raman_active": false, "kinetic_energy": "Zn 56%, Br 44%", "motion": "stretches Zn–Br antisymmetrically"}, {"frequency_cm-1": 230, "symmetry": "Ag", "relative_intensity": null, "raman_active": true, "kinetic_energy": "Zn 61%, Br 39%", "motion": "stretches Zn–Br antisymmetrically"}, {"frequency_cm-1": 231, "symmetry": "Au (∥ b)", "relative_intensity": 52, "raman_active": false, "kinetic_energy": "Zn 59%, Br 41%", "motion": "stretches Zn–Br antisymmetrically"}, {"frequency_cm-1": 232, "symmetry": "Bu (⊥ b)", "relative_intensity": 2, "raman_active": false, "kinetic_energy": "Zn 60%, Br 40%", "motion": "stretches Zn–Br antisymmetrically"}, {"frequency_cm-1": 233, "symmetry": "Bg", "relative_intensity": null, "raman_active": true, "kinetic_energy": "Zn 60%, Br 39%", "motion": "stretches Zn–Br antisymmetrically"}]}, "ground_state": {"method": "r²SCAN+rVV10", "program": "dft", "energy_above_hull_meV_per_atom": 0, "magnetic_order": "none"}, "notes_on_the_results": {"notes": ["The second strongest line, at 215 cm⁻¹, is 97% as strong as the strongest, so a small error could make them change places.", "The Born charges, as means over directions and each element's atoms, are 1.25 for Rb, 1.82 for Zn and −1.08 for Br. A line's dipole needn't follow from the mean Born charges, since their principal values run from −1.61 to −0.75 for Br.", "The lowest vibration at Γ, at 12 cm⁻¹, is too near zero to tell whether the crystal would distort."]}, "run_times": {"this_property": ["r²SCAN+rVV10 finite-difference Γ-point phonons with their ground state (28 atoms, 12 k-points): 5.1 min on 16 vCPUs (AMD EPYC).", "r²SCAN DFPT permittivity and Born charges with their ground state (28 atoms, 12 k-points, further k-points of its own for the field's response): 35 s on 16 vCPUs (AMD EPYC).", "Together these used 90 vCPU-minutes."]}}